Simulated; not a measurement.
{"material": "amorphous Al₂Be₂O₅ on GaN", "family": "amorphous insulators on GaN and silicon carbide", "design": {"channel": "GaN", "host": "Al", "guest": "Be", "share": 0.5, "nitrogen": 0}, "what": "one cell of amorphous Al₂Be₂O₅", "formula": "Al30Be30O75", "method": "Quenched from the melt with the learned potential PET-MAD, which also gave the vibrations, and relaxed with its cell in r²SCAN (our DFT code). The gap with vibrations is from one snapshot, so its difference from the gap at rest is noisy. A gap is at Γ. It passes over one filled level for every 20 anions, and up to as many empty ones that are spread over fewer than ten atoms. The optical permittivity is from r²SCAN in VASP.", "check_against_measurements": {"summary": "Barriers for holes were compared with 18 photoemission values from three groups, mostly of simple oxides on GaN. A change of insulator within one group's values was 0.63 eV off, against 1.03 eV for predicting no change, but among the metal oxides alone it was hardly better than predicting no change. Barriers for electrons failed the same check (1.6 eV off, no better than no change), and oxynitrides, the interface's own dipole and the other properties are unchecked.", "properties": {"barrier for holes": {"bar": "missed, with an error in a change of 0.63 eV, where 0.5 was allowed and predicting no change gives 1.03", "least_change_taken_as_resolved": "0.65 eV"}}, "failed": {"barrier for electrons": "an error in a change of 1.63 eV, against a bar of 0.50 and 1.60 for predicting no change"}}, "known_limit": "Against 12 measured cases on GaN and SiC, ten of this method's conduction edges were within about 0.8 eV, as often high as low. MgO's was about 3 eV too low, and that of an oxide of Al and Ti 1.5 eV too high. So a change in the barrier for electrons between insulators was no better than predicting none.", "caveats": ["By our own rule, a cell is partly crystallised if its cations' strongest Bragg peak is over half a perfect crystal's. Glassy ones have 0.15 to 0.4 of it, and some lie between.", "The hybrid's gaps of these glasses can miss those of real films by about 2 eV either way. Silica's is 9.9 eV against a measured 8.9 (Afanas'ev and Stesmans, 2000), and MgO's barriers on GaN are 2.3 eV for holes and 0.1 for electrons, against a measured 1.2 and 2.8 (Supardan and colleagues, 2019)."], "quench_ps": 14.4, "partly_crystallised": false, "density_g_cm3": 2.592, "optical_permittivity_zz": 2.573, "gap_ev": {"r2scan": 4.758, "hse06": 5.853, "dielectric_dependent_pbe0": 7.975, "dielectric_dependent_pbe0_with_vibrations": 7.62}, "cations": {"Al": {"anions_around": 4.3, "median_bond_angstrom": 1.782}, "Be": {"anions_around": 3.567, "median_bond_angstrom": 1.606}}, "largest_force_left_ev_angstrom": 0.024, "structure_from_learned_potential": {"lattice_angstrom": [[11.362, 0.0, 0.0], [0.0, 11.362, 0.0], [0.0, 0.0, 11.362]], "sites_fractional": [["Al", 0.3909, 0.1495, 0.3148], ["O", 0.875, 0.9654, 0.7326], ["O", 0.9105, 0.5272, 0.6222], ["Al", 0.1863, 0.4382, 0.586], ["O", 0.1085, 0.2143, 0.3847], ["O", 0.5244, 0.0704, 0.3506], ["O", 0.9912, 0.0935, 0.5633], ["O", 0.7679, 0.1405, 0.6102], ["Al", 0.643, 0.4172, 0.7117], ["Al", 0.3189, 0.0761, 0.7085], ["O", 0.693, 0.8334, 0.1142], ["O", 0.1004, 0.845, 0.195], ["O", 0.1358, 0.5702, 0.6482], ["O", 0.6981, 0.567, 0.7244], ["Al", 0.615, 0.7421, 0.2162], ["O", 0.718, 0.6289, 0.2352], ["O", 0.3932, 0.1885, 0.6441], ["Al", 0.5857, 0.5293, 0.4714], ["Be", 0.4342, 0.5211, 0.6189], ["O", 0.4886, 0.6737, 0.1638], ["O", 0.5171, 0.3969, 0.8116], ["O", 0.1969, 0.4344, 0.04], ["Al", 0.5335, 0.9364, 0.4225], ["Al", 0.0841, 0.9736, 0.5513], ["Be", 0.3997, 0.2949, 0.5622], ["Al", 0.3847, 0.7452, 0.7872], ["Al", 0.2057, 0.764, 0.9412], ["Al", 0.2087, 0.5688, 0.3472], ["O", 0.337, 0.42, 0.6006], ["Be", 0.84, 0.0886, 0.2031], ["Al", 0.6479, 0.1373, 0.2861], ["O", 0.0722, 0.2814, 0.1568], ["Al", 0.0629, 0.7108, 0.2576], ["O", 0.8105, 0.744, 0.631], ["Be", 0.1269, 0.7846, 0.4867], ["O", 0.2529, 0.7601, 0.5676], ["Be", 0.1988, 0.3102, 0.3609], ["O", 0.2435, 0.1031, 0.841], ["O", 0.2202, 0.9979, 0.6142], ["Al", 0.8904, 0.8083, 0.7481], ["Be", 0.8946, 0.0877, 0.6641], ["O", 0.186, 0.4352, 0.4229], ["Be", 0.5311, 0.9142, 0.7307], ["Al", 0.852, 0.5559, 0.1619], ["Be", 0.1953, 0.6867, 0.6731], ["Be", 0.8322, 0.2991, 0.3248], ["Be", 0.8894, 0.7991, 0.5356], ["O", 0.6382, 0.9937, 0.7385], ["O", 0.0939, 0.0632, 0.2004], ["O", 0.8982, 0.3193, 0.4646], ["O", 0.0855, 0.2683, 0.8829], ["Be", 0.2439, 0.237, 0.8867], ["Al", 0.4335, 0.3642, 0.2908], ["O", 0.788, 0.0837, 0.9072], ["O", 0.089, 0.3187, 0.6256], ["O", 0.3698, 0.7548, 0.947], ["O", 0.0322, 0.0619, 0.9594], ["Be", 0.0095, 0.5624, 0.7183], ["O", 0.3125, 0.0232, 0.2891], ["O", 0.3957, 0.9333, 0.715], ["O", 0.9192, 0.2101, 0.7518], ["Al", 0.9328, 0.3367, 0.125], ["Be", 0.7726, 0.927, 0.174], ["O", 0.5496, 0.4336, 0.5874], ["O", 0.1138, 0.6818, 0.4028], ["O", 0.2255, 0.7529, 0.786], ["O", 0.8883, 0.9721, 0.1282], ["Be", 0.8652, 0.4183, 0.5611], ["O", 0.662, 0.9558, 0.5077], ["Be", 0.3175, 0.8984, 0.5937], ["Al", 0.1755, 0.9626, 0.2826], ["Be", 0.046, 0.181, 0.2542], ["O", 0.6034, 0.8216, 0.3439], ["Be", 0.3213, 0.4808, 0.0728], ["Be", 0.7621, 0.2491, 0.5104], ["O", 0.8361, 0.4089, 0.2261], ["O", 0.3233, 0.236, 0.0203], ["Al", 0.6539, 0.6972, 0.7915], ["O", 0.8481, 0.6453, 0.0235], ["O", 0.4089, 0.2734, 0.4217], ["O", 0.3938, 0.5911, 0.7429], ["O", 0.7148, 0.1393, 0.1458], ["O", 0.7361, 0.5776, 0.4772], ["O", 0.6114, 0.6701, 0.9458], ["O", 0.6974, 0.2906, 0.8084], ["O", 0.8595, 0.267, 0.0072], ["Be", 0.7829, 0.2471, 0.7122], ["O", 0.9261, 0.6427, 0.27], ["Al", 0.4711, 0.6567, 0.0118], ["Al", 0.3817, 0.4633, 0.8319], ["Al", 0.3797, 0.7251, 0.4748], ["Be", 0.7344, 0.9033, 0.3978], ["O", 0.9761, 0.4878, 0.0726], ["Al", 0.9786, 0.5954, 0.9344], ["O", 0.2809, 0.2782, 0.2566], ["O", 0.261, 0.3697, 0.833], ["O", 0.9696, 0.687, 0.8028], ["Al", 0.9375, 0.1706, 0.9086], ["Be", 0.4354, 0.5792, 0.2607], ["O", 0.5338, 0.7794, 0.7487], ["Al", 0.7188, 0.1868, 0.0], ["O", 0.0313, 0.4805, 0.8364], ["O", 0.8346, 0.8067, 0.4127], ["O", 0.5649, 0.2253, 0.9814], ["Al", 0.2162, 0.2935, 0.1159], ["O", 0.1302, 0.9105, 0.4195], ["O", 0.5232, 0.4882, 0.3365], ["O", 0.4021, 0.5235, 0.9773], ["Al", 0.7398, 0.7481, 0.9947], ["Be", 0.1554, 0.0252, 0.9127], ["O", 0.4891, 0.2369, 0.2048], ["O", 0.1138, 0.6519, 0.9974], ["Al", 0.0412, 0.9646, 0.0889], ["O", 0.7628, 0.805, 0.8521], ["O", 0.9052, 0.1964, 0.2561], ["Be", 0.4566, 0.2282, 0.0662], ["O", 0.7497, 0.9977, 0.2937], ["O", 0.3432, 0.6464, 0.3486], ["Be", 0.1125, 0.5373, 0.0886], ["Be", 0.7932, 0.6046, 0.6183], ["Be", 0.0368, 0.2892, 0.7532], ["Al", 0.0227, 0.2357, 0.5074], ["Be", 0.7578, 0.9915, 0.8124], ["O", 0.7579, 0.3525, 0.6149], ["Be", 0.5761, 0.2919, 0.8663], ["O", 0.4106, 0.8764, 0.4877], ["Al", 0.8017, 0.663, 0.3639], ["O", 0.712, 0.243, 0.381], ["O", 0.0152, 0.833, 0.5841], ["O", 0.3636, 0.4751, 0.1992], ["O", 0.1602, 0.9047, 0.9802], ["O", 0.4813, 0.63, 0.5344], ["Be", 0.6841, 0.031, 0.6154], ["O", 0.147, 0.5874, 0.2091], ["Be", 0.1354, 0.4024, 0.8918]]}, "structure_after_r2scan": {"lattice_angstrom": [[11.516, -0.113, 0.097], [-0.113, 11.087, -0.087], [0.097, -0.087, 11.444]], "sites_fractional": [["Al", 0.3958, 0.1436, 0.3098], ["O", 0.8778, 0.9676, 0.7365], ["O", 0.9078, 0.5334, 0.6174], ["Al", 0.1862, 0.4416, 0.5834], ["O", 0.1054, 0.2099, 0.3882], ["O", 0.5277, 0.0645, 0.3439], ["O", 0.9949, 0.095, 0.5702], ["O", 0.7753, 0.1402, 0.6119], ["Al", 0.6381, 0.4153, 0.7075], ["Al", 0.3207, 0.0779, 0.7095], ["O", 0.6947, 0.8302, 0.1159], ["O", 0.0969, 0.845, 0.1952], ["O", 0.133, 0.5744, 0.6476], ["O", 0.695, 0.5687, 0.7218], ["Al", 0.6163, 0.7364, 0.2165], ["O", 0.7182, 0.6239, 0.2332], ["O", 0.3985, 0.1903, 0.645], ["Al", 0.5805, 0.5295, 0.4694], ["Be", 0.4309, 0.5216, 0.6189], ["O", 0.4886, 0.6745, 0.1623], ["O", 0.5151, 0.3932, 0.8111], ["O", 0.1957, 0.4332, 0.0383], ["Al", 0.5379, 0.933, 0.4228], ["Al", 0.0892, 0.9773, 0.5519], ["Be", 0.4005, 0.2949, 0.5592], ["Al", 0.3853, 0.7499, 0.7863], ["Al", 0.2069, 0.7629, 0.9393], ["Al", 0.2078, 0.5676, 0.3393], ["O", 0.3335, 0.4205, 0.5964], ["Be", 0.8432, 0.0871, 0.2008], ["Al", 0.6569, 0.1295, 0.292], ["O", 0.0745, 0.2901, 0.167], ["Al", 0.0598, 0.7098, 0.2598], ["O", 0.8122, 0.7482, 0.6321], ["Be", 0.1269, 0.7846, 0.4839], ["O", 0.2516, 0.7623, 0.5644], ["Be", 0.1971, 0.3062, 0.3608], ["O", 0.2424, 0.1008, 0.8407], ["O", 0.2242, 0.0007, 0.6131], ["Al", 0.8912, 0.8077, 0.7504], ["Be", 0.8983, 0.0916, 0.6693], ["O", 0.1868, 0.435, 0.421], ["Be", 0.5317, 0.9174, 0.7309], ["Al", 0.8511, 0.5543, 0.1591], ["Be", 0.1925, 0.6941, 0.6719], ["Be", 0.8356, 0.2995, 0.3281], ["Be", 0.8938, 0.8003, 0.5371], ["O", 0.6419, 0.9942, 0.7387], ["O", 0.0992, 0.0673, 0.1964], ["O", 0.9012, 0.3194, 0.4655], ["O", 0.0854, 0.2675, 0.8891], ["Be", 0.2407, 0.2365, 0.8862], ["Al", 0.4262, 0.3637, 0.2896], ["O", 0.7863, 0.0814, 0.9105], ["O", 0.0852, 0.3267, 0.6286], ["O", 0.3683, 0.7561, 0.9463], ["O", 0.0284, 0.0568, 0.9572], ["Be", 0.006, 0.5641, 0.7116], ["O", 0.3148, 0.0162, 0.2818], ["O", 0.3966, 0.9316, 0.7144], ["O", 0.9167, 0.2208, 0.7577], ["Al", 0.9352, 0.333, 0.1305], ["Be", 0.7764, 0.9218, 0.1765], ["O", 0.5455, 0.4321, 0.5857], ["O", 0.1115, 0.6786, 0.4005], ["O", 0.228, 0.757, 0.7852], ["O", 0.8911, 0.9688, 0.1298], ["Be", 0.864, 0.4203, 0.5587], ["O", 0.6625, 0.9583, 0.5074], ["Be", 0.3183, 0.8997, 0.591], ["Al", 0.1754, 0.9638, 0.2794], ["Be", 0.0469, 0.1825, 0.2575], ["O", 0.6077, 0.813, 0.3478], ["Be", 0.3191, 0.4804, 0.072], ["Be", 0.7658, 0.2468, 0.5128], ["O", 0.8382, 0.4082, 0.2295], ["O", 0.3235, 0.2371, 0.0203], ["Al", 0.6519, 0.6992, 0.7932], ["O", 0.8465, 0.6407, 0.0198], ["O", 0.4086, 0.2693, 0.4195], ["O", 0.3951, 0.5909, 0.7442], ["O", 0.7163, 0.1348, 0.1498], ["O", 0.7303, 0.5783, 0.476], ["O", 0.61, 0.6703, 0.9459], ["O", 0.6968, 0.2965, 0.8063], ["O", 0.8605, 0.265, 0.0124], ["Be", 0.7852, 0.2525, 0.7145], ["O", 0.9226, 0.6442, 0.2675], ["Al", 0.4696, 0.6609, 0.0109], ["Al", 0.3833, 0.4619, 0.8331], ["Al", 0.3774, 0.725, 0.4731], ["Be", 0.7384, 0.9013, 0.4021], ["O", 0.9753, 0.4851, 0.0692], ["Al", 0.9761, 0.5881, 0.9303], ["O", 0.2787, 0.274, 0.2579], ["O", 0.2606, 0.3699, 0.8324], ["O", 0.9678, 0.6834, 0.802], ["Al", 0.9378, 0.1701, 0.9088], ["Be", 0.4314, 0.5818, 0.259], ["O", 0.5351, 0.7818, 0.7536], ["Al", 0.719, 0.1842, 0.0061], ["O", 0.0249, 0.4665, 0.8262], ["O", 0.8379, 0.807, 0.4166], ["O", 0.5691, 0.2264, 0.9844], ["Al", 0.2162, 0.2902, 0.119], ["O", 0.1314, 0.9141, 0.4179], ["O", 0.5163, 0.4916, 0.3346], ["O", 0.4021, 0.5226, 0.9782], ["Al", 0.7404, 0.7451, 0.9943], ["Be", 0.1522, 0.0234, 0.912], ["O", 0.4832, 0.238, 0.2009], ["O", 0.1127, 0.6459, 0.988], ["Al", 0.0423, 0.9633, 0.0887], ["O", 0.7638, 0.8061, 0.8538], ["O", 0.9078, 0.196, 0.2552], ["Be", 0.4559, 0.2286, 0.0653], ["O", 0.7545, 0.9936, 0.2968], ["O", 0.34, 0.6508, 0.3451], ["Be", 0.1102, 0.5367, 0.0847], ["Be", 0.7891, 0.607, 0.6166], ["Be", 0.0283, 0.3197, 0.7655], ["Al", 0.0234, 0.2392, 0.5127], ["Be", 0.7582, 0.9886, 0.814], ["O", 0.756, 0.3547, 0.6122], ["Be", 0.58, 0.2941, 0.8697], ["O", 0.4128, 0.8791, 0.4874], ["Al", 0.7988, 0.6616, 0.3621], ["O", 0.7169, 0.2404, 0.3852], ["O", 0.0197, 0.8321, 0.5833], ["O", 0.3565, 0.476, 0.199], ["O", 0.1606, 0.9045, 0.9827], ["O", 0.4761, 0.6307, 0.5328], ["Be", 0.6888, 0.0311, 0.6172], ["O", 0.1439, 0.5882, 0.2048], ["Be", 0.1408, 0.4004, 0.8983]]}, "run_times": ["r²SCAN and HSE06 on the channel's crystal in our DFT code (4 atoms): 11 s on 16 vCPUs (Intel Xeon).", "melt, quench and vibrations of the glass with PET-MAD, 6 runs (135 atoms): 2,128 to 3,064 s each on 4 vCPUs (AMD EPYC).", "r²SCAN relaxation of the glass in our DFT code, 6 runs (135 atoms): 170 to 282 s each on 16 vCPUs (AMD EPYC, Intel Xeon).", "levels of the glass in our DFT code, once with HSE06 and twice with dielectric-dependent PBE0, 6 runs (135 atoms): 142 to 281 s each on 16 vCPUs (AMD EPYC, Intel Xeon).", "melt and quench of the insulator on the channel with PET-MAD, 10 runs (321 atoms): 1,097 to 2,917 s each on 16 vCPUs (AMD EPYC, Intel Xeon).", "r²SCAN relaxation of the stack in our DFT code, 10 runs (411 atoms): 335 to 774 s each on 16 vCPUs (AMD EPYC, Intel Xeon)."]}